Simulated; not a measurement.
{"formula": "ThAu", "space_group": "Cmcm", "property": "relaxed structure and formation energy", "method": {"name": "r²SCAN", "program": "our DFT code", "known_error": "On alloys and other crystals with few anions or none in our tests, it missed measured formation enthalpies by 0.05 eV per atom and volumes by 1.5% on average. Its competing phases and elements may have used one too. Put on one zero, their energies agreed within 0.13 meV per atom in nine of ten, but about one magnetic run in fifty ended in another state."}, "notes": ["The values with spin–orbit coupling rest on a further run, with no atom moved and the spins started along c. All the others leave it out. In our tests on ThN and ThTe, the coupling raised the formation energy by 0.01 eV per atom in our DFT code, but by 0.06 and 0.03 in VASP.", "The hull is built from a list of measured and predicted phases of these elements, in the same method. Most of those were relaxed by a learned potential and then loosely by DFT, which in a few left the potential's cell as it was.", "In our tests the cohesive energies of 22 transition metals missed by 0.4 eV per atom on average, and a compound carries its elements' errors in proportion.", "In our tests the cohesive energies of Th to Cm missed by up to 1 eV per atom.", "The states at the Fermi level are averaged over about 0.1 eV.", "The formation energy is relative to fcc Th and fcc Au.", "Thorium has no stable isotope, so this crystal is radioactive."], "caution": "Some of these results are doubtful; see the notes after them.", "structure": {"cell": {"a": 3.891, "b": 11.809, "c": 4.588}, "sites": [["Th", "4c", 0, 0.1445, 0.25], ["Au", "4c", 0, 0.4209, 0.25]], "relaxed_in": "r²SCAN", "before_relaxation": {"source": "a calculated one from the Materials Project", "space_group": "Cmcm", "cell": {"a": 3.88, "b": 11.687, "c": 4.605}, "sites": [["Th", "4c", 0, 0.148, 0.25], ["Au", "4c", 0, 0.4222, 0.25]]}}, "values": {"formation_energy_eV_per_atom": -0.672, "energy_above_hull_meV_per_atom": 0, "cohesive_energy_eV_per_atom": 5.35, "band_gap_eV": 0.0, "states_at_fermi_level_per_eV_per_atom": 0.82, "unenhanced_sommerfeld_coefficient_mJ_per_K2_per_mol_of_atoms": 1.93, "density_g_per_cm3": 13.52, "volume_Å3_per_atom": 26.35, "magnetic_order": "ferromagnetic", "kind_of_order_is_decided_in_this_method": false, "net_moment_μB_per_formula_unit": 0.46, "formation_energy_with_spin_orbit_eV_per_atom": -0.72, "band_gap_with_spin_orbit_eV": 0.0, "states_at_fermi_level_with_spin_orbit_per_eV_per_atom": 0.77, "dimensions_of_bonding": 3, "is_polar": false, "nearest_neighbours_Å": {"Au–Au": 2.96, "Th–Au": 3.11}, "neighbours": {"Th": "7 Au (4 at 3.11, 1 at 3.26 and 2 at 3.28 Å) and 6 Th (2 at 3.89 and 4 at 3.91 Å)", "Au": "2 Au at 2.96 Å and 7 Th (4 at 3.11, 1 at 3.26 and 2 at 3.28 Å)"}, "lowest_mixture_of_other_formulas": [{"formula": "Th3Au4", "space_group": "R-3", "share_of_atoms": 0.7, "formation_energy_eV_per_atom": -0.722, "structure_is_from": "the Materials Project"}, {"formula": "Th2Au", "space_group": "I4/mcm", "share_of_atoms": 0.3, "formation_energy_eV_per_atom": -0.459, "structure_is_from": "the Materials Project"}], "energy_above_that_mixture_meV_per_atom": -29}, "notes_on_the_results": {"notes": ["DFT reaches this structure both by itself and after a learned potential has taken the relaxation's first steps. No distortion of lower symmetry was looked for, except any that an order of spins or orbitals brings, so the crystal may be unstable against one.", "A first run with spin–orbit coupling lost most or all of the spin moments, or their order. So the values with the coupling are from a repeat by direct minimisation, which ended with a free energy 8.0 meV per atom lower. The first runs, with the coupling and without it, were on our DFT code, and the repeats on 0.2.0.", "Another structure of this formula, one built by analogy with a form of CeAu, in space group Pnma, lies 6 meV per atom above the crystal.", "The magnetic order is undecided, since the lowest states are too close to rank with confidence. DFT often gives a metal weak moments that the real one lacks, so this one's may not be real."]}, "run_times": {"relaxation_and_ground_state": ["Our DFT code, r²SCAN single point, 11 runs: from 6 s (4 atoms, 324 k-points, light settings) to 1.7 min (8 atoms, 162 k-points, spin-polarised, light settings) on 4 vCPUs (AMD EPYC), summing to 7.1 min.", "Our DFT code, r²SCAN single point, 4 runs (8 atoms, spin-polarised): from 22 s to 45 s (both of those: 192 k-points, light settings) on 16 vCPUs (AMD EPYC), summing to 2.2 min.", "Our DFT code, r²SCAN relaxation, 4 runs (spin-polarised): from 13 s (4 atoms, 420 k-points, 2 steps) to 78 s (8 atoms, 960 k-points, 6 steps) on 16 vCPUs (AMD EPYC), summing to 2.7 min.", "Our DFT code, r²SCAN relaxation (4 atoms, 144 k-points, spin-polarised, 3 steps): 17 s on 4 vCPUs (AMD EPYC).", "Our DFT code, r²SCAN single point with band energies (4 atoms, 1,920 k-points, bands at 318 k-points, spin-polarised): 31 s on 16 vCPUs (AMD EPYC).", "Our DFT code, r²SCAN single point with density of states (4 atoms, 1,500 k-points, spin-polarised): 31 s on 16 vCPUs (AMD EPYC).", "Our DFT code, r²SCAN+SOC single point with density of states, 2 runs (4 atoms, 1,500 k-points): 5.9 to 17 min each on 16 vCPUs.", "Our DFT code, r²SCAN+SOC single point with density of states (4 atoms, 1,500 k-points): 10 min on 4 vCPUs (Intel Xeon).", "Together these used 8.9 vCPU-hours."]}}